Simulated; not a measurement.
{"formula": "Y2(SO4)3", "space_group": "R-3c", "property": "phonon spectrum", "method": {"name": "harmonic phonons by finite displacements in r²SCAN", "program": "The DFT code for the forces and phonopy 4.13 for the interpolation, with our own scripts for the force constants and sums", "known_error": "In our tests of r²SCAN on insulators without moments, the highest optical frequency at Γ, without any longitudinal shift, was typically 1.3% from the measured one (91 crystals) and the entropy at 298 K 1.2% (62), with nine in ten within about 6 and 4%, but one soft polar mode was 30% too low."}, "notes": ["The force constants are from frozen waves at 4 distinct wavevectors, on a superlattice that is at least 18 Å across.", "The LO–TO splitting is from Born charges and ε∞ found by perturbation theory with r²SCAN.", "The optical frequencies at Γ are without the shift of the longitudinal modes.", "The sums over the modes are given whether or not the crystal survives to each temperature, and leave out anharmonicity and thermal expansion.", "An instability between the calculated wavevectors could be missed, as could a weak one to a uniform strain.", "The Debye temperature is that of a Debye spectrum with the same mean frequency, and can lie far from the usual one, which rests on the sound waves.", "The dispersion's lines are in the reciprocal axes of the conventional cell, and run from Γ up to the wave that doubles the primitive cell. A point with * is interpolated, which is least sure for the lowest branches, and can make a real mode imaginary. At ζ = 0 the longitudinal modes have their shift for that direction. Only the lowest and the highest modes are listed, and … stands for the rest.", "Wavevectors q are in the reciprocal axes of the conventional cell.", "The remaining notes are on the crystal's structure and ground state.", "The gap in r²SCAN is typically 20 to 30% too narrow, by our tests."], "caution": "Some of these results are doubtful; see the notes after them.", "values": {"has_imaginary_modes": null, "highest_frequency_cm-1": 1273, "optical_frequencies_at_gamma_cm-1": [27, 29, 29, 65, 65, 78, 78, 82, 90, 90, 90, 91, 99, 102, 107, 107, 112, 112, 115, 123, 123, 125, 125, 132, 146, 146, 153, 185, 195, 195, 212, 212, 223, 223, 228, 228, 228, 251, 252, 255, 255, 260, 267, 267, 273, 421, 421, 432, 432, 435, 435, 436, 437, 440, 440, 443, 443, 599, 599, 600, 603, 603, 607, 609, 609, 615, 616, 616, 618, 646, 646, 646, 655, 655, 657, 1072, 1072, 1072, 1072, 1073, 1081, 1110, 1110, 1112, 1112, 1117, 1117, 1117, 1118, 1118, 1131, 1131, 1131, 1133, 1133, 1135, 1237, 1260, 1264], "highest_longitudinal_frequency_at_gamma_cm-1": 1273, "frequencies_at_zone_boundary_cm-1": {"q = (1/2, 0, 1/2)": [20, 20, 40, 40, 49, 49, 68, 68, 69, 69, 74, 74, 88, 88, 99, 99, 111, 111, 119, 119, 123, 123, 138, 138, 148, 148, 152, 152, 160, 160, 163, 163, 169, 169, 172, 172, 236, 236, 244, 244, 252, 252, 258, 258, 271, 271, 303, 303, 423, 423, 430, 430, 435, 435, 438, 438, 441, 441, 444, 444, 599, 599, 605, 605, 608, 608, 610, 610, 613, 613, 618, 618, 648, 648, 650, 650, 656, 656, 1072, 1072, 1072, 1072, 1076, 1076, 1112, 1112, 1116, 1116, 1118, 1118, 1120, 1120, 1121, 1121, 1125, 1125, 1137, 1137, 1249, 1249, 1260, 1260], "q = (0, 1/2, 1)": [35, 45, 45, 46, 52, 54, 61, 63, 68, 68, 69, 71, 73, 78, 87, 89, 93, 96, 103, 108, 110, 116, 123, 130, 131, 136, 142, 143, 150, 152, 184, 201, 201, 209, 213, 224, 226, 239, 240, 247, 253, 258, 259, 262, 263, 266, 267, 269, 423, 425, 426, 428, 434, 436, 438, 440, 440, 441, 441, 444, 599, 603, 604, 605, 607, 608, 608, 610, 611, 613, 617, 618, 648, 649, 652, 653, 654, 656, 1072, 1073, 1073, 1073, 1074, 1076, 1111, 1112, 1113, 1117, 1119, 1120, 1121, 1122, 1122, 1124, 1125, 1128, 1131, 1133, 1235, 1258, 1258, 1264], "q = (0, 0, 3/2)": [38, 38, 52, 52, 52, 52, 71, 71, 71, 71, 71, 71, 90, 90, 90, 90, 96, 96, 126, 126, 126, 126, 137, 137, 152, 152, 154, 154, 154, 154, 165, 165, 165, 165, 176, 176, 243, 243, 243, 243, 250, 250, 257, 257, 257, 257, 317, 317, 426, 426, 426, 426, 438, 438, 439, 439, 439, 439, 439, 439, 604, 604, 604, 604, 604, 604, 611, 611, 611, 611, 616, 616, 651, 651, 651, 651, 654, 654, 1072, 1072, 1072, 1072, 1076, 1076, 1114, 1114, 1114, 1114, 1119, 1119, 1119, 1119, 1128, 1128, 1128, 1128, 1128, 1128, 1240, 1240, 1268, 1268]}, "dispersion_cm-1": {"(ζ, 0, 0)": {"ζ = 0": [0, 0, 0, 27, 29, 29, 65, 65, 78, 78, 82, 89, 89, 90, 91, 99, 102, 107, 107, 112, 114, 115, "…", 1135, 1237, 1254, 1260, 1264], "ζ = 3/4*": [30, 31, 42, 43, 51, 52, 57, 62, 72, 74, 75, 82, 85, 88, 90, "…", 1135, 1233, 1253, 1262, 1267], "ζ = 3/2": [35, 45, 45, 46, 52, 54, 61, 63, 68, 68, 69, 71, 73, 78, 87, "…", 1133, 1235, 1258, 1258, 1264]}, "(ζ, ζ, 0)": {"ζ = 0": [0, 0, 0, 27, 29, 29, 65, 65, 78, 78, 82, 89, 89, 90, 91, 99, 102, 107, 107, 112, 114, 115, "…", 1135, 1237, 1254, 1260, 1264], "ζ = 1/3*": [26, 30, 40, 44, 44, 49, 58, 59, 71, 72, 77, 78, 83, 86, 93, "…", 1134, 1244, 1253, 1256, 1264], "ζ = 1/2": [35, 45, 45, 46, 52, 54, 61, 63, 68, 68, 69, 71, 73, 78, 87, "…", 1133, 1235, 1258, 1258, 1264]}, "(0, 0, ζ)": {"ζ = 0": [0, 0, 0, 27, 29, 29, 65, 65, 78, 78, 82, 89, 89, 90, 92, 99, 102, 107, 107, 112, 112, 118, 123, 123, "…", 1135, 1206, 1260, 1264, 1273], "ζ = 3/4*": [22, 30, 30, 33, 45, 45, 63, 63, 78, 78, 79, 81, 90, 92, 92, 99, 99, 99, 111, 118, 118, 123, 123, "…", 1132, 1132, 1217, 1258, 1263, 1272], "ζ = 3/2": [38, 38, 52, 52, 52, 52, 71, 71, 71, 71, 71, 71, 90, 90, 90, 90, 96, 96, 126, 126, 126, 126, 137, 137, 152, 152, 154, 154, 154, 154, 165, 165, 165, 165, 176, 176, 243, 243, 243, 243, 250, 250, 257, 257, 257, 257, "…", 1119, 1119, 1119, 1119, 1128, 1128, 1128, 1128, 1128, 1128, 1240, 1240, 1268, 1268]}}, "density_of_states": {"bin_width_cm-1": 100, "percent_of_modes": [16, 17, 13, 1, 12, 1, 17, 0, 0, 0, 6, 14, 4]}, "mean_frequency_cm-1": 496, "mean_frequency_by_element_cm-1": {"Y": 192, "S": 704, "O": 495}, "debye_temperature_of_the_mean_frequency_K": 952, "widest_gap_cm-1": 414, "branch_groups": [{"branches": 48, "range_cm-1": [0, 339], "kinetic_energy_percent": {"O": 65, "Y": 24, "S": 11}}, {"branches": 12, "range_cm-1": [421, 444], "kinetic_energy_percent": {"O": 99}}, {"branches": 12, "range_cm-1": [599, 618], "kinetic_energy_percent": {"O": 69, "S": 30}}, {"branches": 6, "range_cm-1": [646, 657], "kinetic_energy_percent": {"O": 73, "S": 26}}, {"branches": 6, "range_cm-1": [1071, 1081], "kinetic_energy_percent": {"O": 99}}, {"branches": 14, "range_cm-1": [1110, 1138], "kinetic_energy_percent": {"O": 57, "S": 42}}, {"branches": 4, "range_cm-1": [1206, 1273], "kinetic_energy_percent": {"O": 59, "S": 41}}], "zero_point_energy_meV_per_atom": 92.3, "vibrational_free_energy_meV_per_atom": {"50 K": 92, "100 K": 89, "200 K": 78, "298 K": 60, "600 K": -26, "1000 K": -191}, "vibrational_entropy_J_per_K_mol_atoms": {"50 K": 2.8, "100 K": 7.3, "200 K": 14.6, "298 K": 20.4, "600 K": 33.6, "1000 K": 45.0}, "isochoric_heat_capacity_J_per_K_mol_atoms": {"50 K": 4.5, "100 K": 8.4, "200 K": 13.0, "298 K": 16.1, "600 K": 21.2, "1000 K": 23.4}, "isochoric_specific_heat_at_298_K_J_per_g_K": 0.589, "mean_on_site_force_constant_N_per_m": {"Y": 252, "S": 1279, "O": 375}, "rms_displacement_along_one_axis_at_298_K_Å": null, "rms_displacement_along_one_axis_at_0_K_Å": null, "rms_displacement_by_axis_at_298_K_Å": null}, "measured": ["Measured on Y2(SO4)3 (phase not stated): heat capacity 61.5 cal/(mol K) (273 to 373 K, mean over the range).", "Measured on Y2(SO4)3 (phase not stated): heat capacity 61.5 cal/(mol K) (273 to 373 K, mean over the temperature range).", "Measured on Y2(SO4)3 (phase not stated): heat capacity 63.4 cal/(mol K) (298 K)."], "structure": {"cell": {"a": 9.215, "c": 23.733}, "sites": [["Y", "12c", 0, 0, 0.1433], ["S", "18e", 0.2844, 0, 0.25], ["O", "36f", 0.0278, 0.207, 0.2], ["O", "36f", 0.0308, 0.2158, 0.908]], "relaxed_in": "r²SCAN", "starting_structure": "a calculated one from the Materials Cloud three-dimensional crystals database, as copied in the data set Massive Atomic Diversity"}, "ground_state": {"method": "r²SCAN", "program": "dft", "energy_above_hull_meV_per_atom": 0, "magnetic_order": "none"}, "notes_on_the_results": {"notes": ["The zone's boundary is listed only where a wave doubles the cell. The softest mode there has 73% of its kinetic energy on O and 17% on S. O moves furthest.", "A mode at Γ or on the zone's boundary is too soft, beside the calculation's noise, to be sure of its frequency or that it's real, so the displacements are unsettled and may be far off, and the sums at 50 to 200 K are less sure than the rest."]}, "run_times": {"this_property": ["r²SCAN single point (34 atoms, 32 k-points): 30 s on 4 vCPUs (AMD EPYC).", "r²SCAN single point, 79 runs: from 16 s (34 atoms, 32 k-points) to 53 s (68 atoms, 16 k-points) on 16 vCPUs, summing to 44 min.", "r²SCAN DFPT permittivity and Born charges with their ground state (34 atoms, 16 k-points, further k-points of its own for the field's response): 16 s on 16 vCPUs (AMD EPYC).", "phonopy, phonon spectrum and thermal properties from given force constants (34 atoms): 9 s on 4 vCPUs (AMD EPYC).", "phonopy, phonon density of states from given force constants (34 atoms): 4 s on 4 vCPUs (AMD EPYC).", "phonopy, phonon dispersion from given force constants (34 atoms): 2 s on 4 vCPUs (AMD EPYC).", "Together these used 12 vCPU-hours."]}}